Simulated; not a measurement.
{"formula": "Cs2Er2US6", "space_group": "C2/m", "property": "Bader charges", "method": {"name": "r²SCAN+rVV10, with Bader's analysis of the density", "program": "our DFT code", "known_error": "In our tests on ten compounds of lanthanides with 4f in the core, our DFT code's charge on the lanthanide was 0.03 to 0.08 e higher than VASP's, and no other element's differed by more."}, "notes": ["A Bader charge is not an oxidation state: in a salt it's usually smaller, and in an alloy it also counts how the atoms share the space.", "Our own script averages the atoms' charges, and gives any maximum of the density on a bond between two like atoms of a non-metal or metalloid to those atoms.", "The values leave out spin–orbit coupling.", "The remaining notes are on the crystal's structure and ground state.", "Er is calculated as trivalent, with its 4f electrons held in the core, so their moment and levels are left out. Its PAW file is pslibrary's, regenerated with an added f projector that was set by agreement with VASP.", "A partly filled 5f shell has several states in r²SCAN, and a calculation can end in one that is up to 0.1 eV per atom above the lowest, with another gap and another ranking of the magnetic orders.", "The ground state's moments on uranium are the spins alone, without the orbital moments that spin–orbit coupling brings. The real moments on uranium, and their order, may be quite different, or they may vanish.", "r²SCAN puts the filled 5f levels of uranium too high and the empty ones too low, so the real gap may be much wider than r²SCAN's.", "The ground state's values with spin–orbit coupling are our DFT code's without it, plus the changes that VASP finds in r²SCAN, since our DFT code can't add it with our PAW files that hold 4f electrons in the core.", "r²SCAN+rVV10 can choose the wrong magnetic order, or give one to a crystal that really has none."], "caution": "The crystal's structure or ground state is in some doubt; see the notes after the results.", "structure": {"cell": {"a": 6.892, "b": 11.991, "c": 8.487, "beta": 106.01}, "sites": [["Cs", "4g", 0, 0.1676, 0], ["Er", "4h", 0, 0.3332, 0.5], ["U", "2c", 0, 0, 0.5], ["S", "4i", 0.2727, 0, 0.3225], ["S", "8j", 0.2262, 0.1671, 0.6778]], "relaxed_in": "r²SCAN+rVV10", "starting_structure": "a calculated one from the Alexandria database"}, "values": {"mean_charges_e": {"Cs": 0.82, "Er": 1.97, "U": 2.14, "S": -1.28}, "mean_basin_volumes_Å3": {"Cs": 37.1, "Er": 14.9, "U": 19.6, "S": 32.7}}, "ground_state": {"method": "r²SCAN+rVV10", "program": "our DFT code", "energy_above_hull_meV_per_atom": 0, "magnetic_order_without_4f_moments": "antiferromagnetic"}, "notes_on_the_results": {"notes": ["The basins leave out 5% of the cell, where the density is under 0.001 electrons per bohr³.", "The remaining notes are on the crystal's structure and ground state.", "In its magnetic order, a distortion strains the crystal by up to 0.3%, which is averaged out in the structure that is given."]}, "run_times": {"this_property": ["Our DFT code, r²SCAN+rVV10 single point with Bader charges (22 atoms, 64 k-points, spin-polarised): 7.0 min on 16 vCPUs (Intel Xeon)."]}}